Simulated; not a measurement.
{"series": "Al(C2H5)Br* → Al(C2H5)* + Br*, on the clean faces of conductors", "what_changes": "the face", "about": "These values are gathered from the members' own records, and the series may have further members that aren't given here. A pair of members is compared in the methods that have both. The methods disagree on it if two put it in opposite orders, each by more than any stated margin, and it's otherwise too close to tell if one is within that margin. Signs are counted likewise. A percentage is null where the mean size is within the margin. Agreement between methods doesn't show that they're right.", "quantities": [{"quantity": "the reaction's energy, in eV", "methods_and_checks": ["Plane-wave PAW DFT. rev-vdW-DF2 made the structures and vibrations, from starts that learned potentials proposed, and r²SCAN+rVV10, optB88-vdW and RPBE are single points on those structures. optB88-vdW is close kin to rev-vdW-DF2, so their agreement shows little, and RPBE has no dispersion, so it binds large fragments too weakly. A star marks what is adsorbed. Each fragment is alone in its cell on a clean face, where a film that grows is crowded and rough. Energies are electronic, with no zero-point energy unless they say so. Against 9 binding energies of H, O and small molecules on Ru, Rh and Ir, derived from measurements, the mean absolute error was 0.33 eV (29% of the mean size) in rev-vdW-DF2, 0.49 (43%) in r²SCAN+rVV10, 0.33 (29%) in optB88-vdW and 0.29 (25%) in RPBE. In rev-vdW-DF2, all of them were too strong. RPBE's error is mostly that of NH₃ and two alkanes, which it binds too weakly or not at all. In rev-vdW-DF2, 7 differences between them of over 0.2 eV (0.61 on average) were 25% off, and 100% had the right sign. So rev-vdW-DF2 missed our pass mark (0.2 eV and 25%, with differences under 50% off and 85% right in sign). Trends between faces are barely tested. No measured case had a halogen, a precursor or a large ligand, or was on Mo or a compound. In all 26 whole reactions that were checked against tabulated enthalpies (of metal halides, carbonyls and RuO₄), all four methods put the way from the gaseous precursor to the film too far uphill, by a mean 1.6 to 1.9 eV a molecule (47% to 57% of the mean size). Their spread doesn't show this error, and how it's shared among the steps is unknown."], "members": [{"member": "Al₃Sc(111)", "rev-vdW-DF2": -0.05, "r²SCAN+rVV10": -0.1, "optB88-vdW": -0.03, "RPBE": -0.02}, {"member": "Al₃Ta(110)", "rev-vdW-DF2": 0.4, "r²SCAN+rVV10": 0.46, "optB88-vdW": 0.4, "RPBE": 0.3}, {"member": "Al₃Ti(110)", "rev-vdW-DF2": 0.21, "r²SCAN+rVV10": 0.21, "optB88-vdW": 0.22, "RPBE": 0.1}, {"member": "D0₂₃-ZrAl₃(110)", "rev-vdW-DF2": -0.1, "r²SCAN+rVV10": -0.16, "optB88-vdW": -0.06, "RPBE": -0.17}, {"member": "γ-TiAl(110)", "rev-vdW-DF2": 0.09, "r²SCAN+rVV10": 0.11, "optB88-vdW": 0.1, "RPBE": 0.05}], "agreement": {"margin": 0.05, "all methods but RPBE": {"on_each_member's_sign": {"agree": 4, "disagree": 0, "too_close_to_tell": 1}, "on_each_pair's_order": {"agree": 9, "disagree": 0, "too_close_to_tell": 1}}, "all methods": {"on_each_member's_sign": {"agree": 3, "disagree": 0, "too_close_to_tell": 2}, "on_each_pair's_order": {"agree": 8, "disagree": 0, "too_close_to_tell": 2}}, "r²SCAN+rVV10 against rev-vdW-DF2": {"on_each_member's_sign": {"agree": 4, "disagree": 0, "too_close_to_tell": 1}, "on_each_pair's_order": {"agree": 9, "disagree": 0, "too_close_to_tell": 1}, "mean_difference": -0.006, "mean_absolute_difference_as_percent_of_the_mean_size": 22.4, "mean_absolute_difference_in_changes_between_members_as_percent_of_their_mean_size": 24.6}, "optB88-vdW against rev-vdW-DF2": {"on_each_member's_sign": {"agree": 4, "disagree": 0, "too_close_to_tell": 1}, "on_each_pair's_order": {"agree": 9, "disagree": 0, "too_close_to_tell": 1}, "mean_difference": 0.016, "mean_absolute_difference_as_percent_of_the_mean_size": 9.4, "mean_absolute_difference_in_changes_between_members_as_percent_of_their_mean_size": 7.1}, "RPBE against rev-vdW-DF2": {"on_each_member's_sign": {"agree": 3, "disagree": 0, "too_close_to_tell": 2}, "on_each_pair's_order": {"agree": 8, "disagree": 0, "too_close_to_tell": 2}, "mean_difference": -0.058, "mean_absolute_difference_as_percent_of_the_mean_size": 41.2, "mean_absolute_difference_in_changes_between_members_as_percent_of_their_mean_size": 27.0}}}, {"quantity": "the barrier, as the rise from the reactants to the highest of them, the top and the products, in eV", "methods_and_checks": ["Plane-wave PAW DFT. rev-vdW-DF2 made the structures and vibrations, from starts that learned potentials proposed, and r²SCAN+rVV10, optB88-vdW and RPBE are single points on those structures. optB88-vdW is close kin to rev-vdW-DF2, so their agreement shows little, and RPBE has no dispersion, so it binds large fragments too weakly. A star marks what is adsorbed. Each fragment is alone in its cell on a clean face, where a film that grows is crowded and rough. Energies are electronic, with no zero-point energy unless they say so. Against 15 barriers of small molecules on Ru, Rh, Ir and NiAl, derived from measurements (three are those of functionals that match molecular beams, one of them RPBE), the mean absolute error was 0.41 eV (46% of the mean size) in rev-vdW-DF2, 0.50 (55%) in r²SCAN+rVV10, 0.35 (39%) in optB88-vdW and 0.16 (18%) in RPBE. On average rev-vdW-DF2 put the 7 from the gas 0.56 eV (77%) too low, the 5 splittings on the surface 0.29 eV (31%) too low and the 3 recombinations 0.28 eV (22%) too high. In rev-vdW-DF2, 29 differences between them of over 0.2 eV (0.87 on average) were 58% off, and 86% had the right sign. So rev-vdW-DF2 missed our pass mark (0.2 eV and 25%, with differences under 50% off and 85% right in sign). RPBE met it. Trends between faces are barely tested. No measured case had a halogen, a precursor or a large ligand, or was on Mo or a silicide. In all 26 whole reactions that were checked against tabulated enthalpies (of metal halides, carbonyls and RuO₄), all four methods put the way from the gaseous precursor to the film too far uphill, by a mean 1.6 to 1.9 eV a molecule (47% to 57% of the mean size). Their spread doesn't show this error, and how it's shared among the steps is unknown."], "members": [{"member": "Al₃Sc(111)", "rev-vdW-DF2": 0.11, "r²SCAN+rVV10": 0.09, "optB88-vdW": 0.11, "RPBE": 0.09}, {"member": "Al₃Ta(110)", "note": "On a rigid slab the saddle has no imaginary mode, so its lowest one is left out of the rates.", "rev-vdW-DF2": 0.41, "r²SCAN+rVV10": 0.46, "optB88-vdW": 0.42, "RPBE": 0.3}, {"member": "Al₃Ti(110)", "rev-vdW-DF2": 0.21, "r²SCAN+rVV10": 0.21, "optB88-vdW": 0.22, "RPBE": 0.11}, {"member": "D0₂₃-ZrAl₃(110)", "rev-vdW-DF2": 0.07, "r²SCAN+rVV10": 0.09, "optB88-vdW": 0.08, "RPBE": 0.05}, {"member": "γ-TiAl(110)", "rev-vdW-DF2": 0.09, "r²SCAN+rVV10": 0.12, "optB88-vdW": 0.1, "RPBE": 0.09}], "agreement": {"margin": 0.05, "all methods but RPBE": {"on_each_member's_sign": {"agree": 5, "disagree": 0}, "on_each_pair's_order": {"agree": 7, "disagree": 0, "too_close_to_tell": 3}}, "all methods": {"on_each_member's_sign": {"agree": 4, "disagree": 0, "too_close_to_tell": 1}, "on_each_pair's_order": {"agree": 5, "disagree": 0, "too_close_to_tell": 5}}, "r²SCAN+rVV10 against rev-vdW-DF2": {"on_each_member's_sign": {"agree": 5, "disagree": 0}, "on_each_pair's_order": {"agree": 7, "disagree": 0, "too_close_to_tell": 3}, "mean_difference": 0.016, "mean_absolute_difference_as_percent_of_the_mean_size": 13.5, "mean_absolute_difference_in_changes_between_members_as_percent_of_their_mean_size": 21.3}, "optB88-vdW against rev-vdW-DF2": {"on_each_member's_sign": {"agree": 5, "disagree": 0}, "on_each_pair's_order": {"agree": 7, "disagree": 0, "too_close_to_tell": 3}, "mean_difference": 0.008, "mean_absolute_difference_as_percent_of_the_mean_size": 4.5, "mean_absolute_difference_in_changes_between_members_as_percent_of_their_mean_size": 2.5}, "RPBE against rev-vdW-DF2": {"on_each_member's_sign": {"agree": 4, "disagree": 0, "too_close_to_tell": 1}, "on_each_pair's_order": {"agree": 5, "disagree": 0, "too_close_to_tell": 5}, "mean_difference": -0.05, "mean_absolute_difference_as_percent_of_the_mean_size": 28.1, "mean_absolute_difference_in_changes_between_members_as_percent_of_their_mean_size": 37.5}}}]}